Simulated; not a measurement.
{"formula": "KUGeO5", "space_group": "C2/c", "property": "refractive index and optical absorption", "method": {"name": "r²SCAN+U by independent particles, moved to HSE06's gap, without excitons, local fields, phonons or spin–orbit coupling", "program": "dft", "known_error": "We have no test on magnets, and in our tests on 54 other crystals with direct gaps over 1.2 eV, it missed the refractive index measured below the gap by 3% on average."}, "notes": ["In a magnet one shift for all transitions is crude, and those within an ion's own shell, which colour many such crystals, are missing. With uranium, spin–orbit coupling could lower the edge by anything from almost nothing to about 1.2 eV, and no value from this spectrum is corrected for that. If p, d or f levels of uranium form a band edge, spin–orbit coupling mixes them, which can brighten a weak or forbidden transition, though not one that parity forbids, and can shrink the spread between polarisations. r²SCAN+U misplaces the f levels of uranium, so the transitions from or to them are unreliable.", "Spin–orbit coupling, which is left out, splits a partly filled f shell, and may change the gap and this spectrum markedly.", "The onsets share the error of HSE06's gap. We have no test on such magnets, and in our tests on four magnetic dioxides of actinides HSE06 missed the measured gap by 0.3 eV on average.", "Coordinates of k are in the reciprocal axes of the conventional cell.", "The remaining notes are on the crystal's structure and ground state.", "The ground state's moments on uranium are the spins alone, without the orbital moments that spin–orbit coupling brings. The real moments on uranium, and their order, may be quite different, or they may vanish.", "In our tests on UO₂, CeO₂ and CeF₃, the gap in r²SCAN+U was about 1 to 3 eV too narrow (against the measured gaps in Chen and Kaltsoyannis, J. Phys. Chem. C 126, 11426, 2022; Lukens et al., Chemical Science, 2023; and Itoh et al., Journal of Luminescence, 2009).", "With spin–orbit coupling a gap in r²SCAN+U is usually too narrow, so it needn't be nearer the real one than the gap without.", "r²SCAN+U can choose the wrong magnetic order, or give one to a crystal that really has none."], "structure": {"cell": {"a": 7.327, "b": 9.648, "c": 7.947, "beta": 114.98}, "sites": [["K", "4e", 0, 0.3342, 0.25], ["U", "4a", 0, 0, 0], ["Ge", "4e", 0, 0.6861, 0.25], ["O", "4e", 0, 0.0663, 0.25], ["O", "8f", 0.089, 0.2079, 0.6196], ["O", "8f", 0.1913, 0.4249, 0.898]], "relaxed_in": "r²SCAN+U (U = 1 eV on uranium)", "starting_structure": "a calculated one from the Alexandria database"}, "values": {"refractive_index_at_long_wavelengths": 1.83, "electronic_permittivity": 3.35, "refractive_index_at_589_nm": 1.86, "refractive_index_at_589_nm_by_polarisation": {"at 15° from a": 1.83, "along b": 1.86, "at 10° from c": 1.9}, "birefringence_at_long_wavelengths": 0.068, "birefringence_at_589_nm": 0.073, "abbe_number": 35, "onset_of_direct_absorption_at_1_per_μm_eV": 5.17, "onset_above_band_gap_eV": 1.29, "onset_of_direct_absorption_at_10_per_μm_eV": 5.47, "direct_absorption_at_589_nm_per_μm": 0, "efficiency_of_an_ideal_solar_cell_0.5_μm_thick_by_direct_absorption_percent": 0.0}, "ground_state": {"method": "r²SCAN+U", "program": "dft", "energy_above_hull_meV_per_atom": 5, "magnetic_order": "antiferromagnetic"}, "notes_on_the_results": {"notes": ["Every transition is moved up by 1.38 eV, which makes the least direct gap 3.88 eV, as in HSE06. That is also its band gap.", "The transition across r²SCAN+U's least direct gap, at the zone-boundary point k = (0, 1, 0), is forbidden or nearly so: its Kane energy 2|p|²/m is under 0.01 eV. No transition at that point up to 3.0 eV higher has a mean Kane energy of 1 eV.", "Direct absorption that is under 1 per μm, but can still matter in a thick piece, begins at the least direct gap of 3.88 eV.", "Some polarisation reaches 1 per μm at 5.08 eV, and at 5.22 eV all of them do, a spread of 0.14 eV. The first polarisation lies at 5° from c and the last nearly perpendicular to the bc plane, 86° apart.", "Up to 11 eV, the mean ε₂, smoothed by 0.1 eV, has peaks of 2.8 at 6.2 eV and 3.3 at 8.6 eV."]}, "run_times": {"this_property": ["HSE06 single point with band energies, 2 runs (16 atoms, 30 k-points, spin-polarised): 3.4 min (bands at 6 k-points) and 8.5 min (bands at 8 k-points) on 16 vCPUs.", "PBEsol+U single point, 2 runs (16 atoms, 12 k-points, spin-polarised): 15 to 24 s each on 4 vCPUs (Intel Xeon).", "PBEsol+U search for the lowest filling of the orbitals (16 atoms, 12 k-points, spin-polarised, light settings): 61 s on 4 vCPUs (Intel Xeon).", "r²SCAN+U single point with independent-particle optics, 2 runs (16 atoms, 180 k-points, spin-polarised): 59 s (1 k-point for the optics, 51 empty bands) and 17 min (77 empty bands, k·p interpolation between the k-points) on 16 vCPUs (AMD EPYC).", "Together these used 8.1 vCPU-hours."]}}